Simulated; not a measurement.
{"formula": "LaNi5", "space_group": "P6/mmm", "property": "the elastic constants, and the bulk, shear and Young's moduli", "method": {"name": "small strains, starting from the crystal as relaxed in optB86b-vdW", "program": "VASP 6.6.1", "run_in": "optB86b-vdW", "as_run": ["VASP strained the relaxed crystal, in optB86b-vdW."], "in_general": "The cell is strained slightly along each independent direction, its atoms are relaxed, and the elastic constants are read from the stresses, in the ground state's own method and magnetic order. The moduli are Hill's means for a dense polycrystal at 0 K. They say how a perfect crystal gives at first, and nothing of when it yields or breaks. Our DFT code, VASP or ABINIT gives the forces and stresses, and our own scripts fit the constants to them. Outside our DFT code they also relax the atoms, and they correct VASP's stress for its cutoff."}, "notes": ["VASP strained the relaxed crystal, in optB86b-vdW."], "structure": {"cell": {"a": 4.958, "c": 3.951}, "sites": [["La", "1a", 0, 0, 0], ["Ni", "2c", "1/3", "2/3", 0], ["Ni", "3g", 0.5, 0, 0.5]], "relaxed_in": "optB86b-vdW", "starting_structure": "a measured one from the Crystallography Open Database"}, "values": {"bulk_modulus_in_GPa": 146, "shear_modulus_in_GPa": 62, "Young's_modulus_in_GPa": 163}, "notes_on_the_results": {"notes": ["Elastic constants in GPa (atoms relaxed under strains of about 2%, x along a and y in the plane of a and b): C₁₁ = 216, C₁₂ = 116, C₁₃ = 94.5, C₃₃ = 276, C₄₄ = 65.4.", "A polycrystal, by Hill's mean: bulk modulus 146 GPa, shear modulus 61.9 GPa, Young's modulus 163 GPa, Poisson's ratio 0.31."]}, "run_times": {"this_calculation": ["The learned potential PET-OMat, finite-difference Hessian to precondition DFT's relaxation, 5 runs (6 atoms): 1 to 15 s each on 4 vCPUs (AMD EPYC), summing to 33 s.", "VASP, optB86b-vdW relaxation in a fixed cell for the elastic constants, 5 runs (6 atoms, 3,332 k-points, spin-polarised): from 9.6 min (1 step) to 2.8 h (2 steps) on 16 vCPUs, summing to 5.7 h.", "Together these used 92 vCPU-hours."]}}